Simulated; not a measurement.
{"formula": "TbBi2O4Br", "space_group": "P4/mmm", "property": "point defect", "of": {"defect": "Br on O's site"}, "method": {"name": "r²SCAN supercell at one k-point, searched from several starting structures in PBEsol, corrected for its size, and set against HSE06's band edges", "program": "VASP 6.6.1, with our DFT code for the band edges and the permittivity, and pydefect 0.10.1 for the correction"}, "notes": ["Charges from +1 to −1 were calculated, in a supercell of 64 atoms whose images lie 11.0 Å apart. There, at one mean-value k-point, away from Γ, VASP relaxed eight defect structures with PBEsol, and then, with r²SCAN, the best at each charge that the defect held. A relaxation stops, often at its first step in the second functional, once it is predicted to gain under 4 meV more in the first or 8 meV in the second, and that gain is counted. One that runs out of steps may have up to 50 meV left. The size correction (after Kumagai and Oba) uses a static permittivity of 16 to 28 by axis.", "The competing phases have Tb only as trivalent, so a real phase with another valence could raise the defect's least cost.", "Br₂ and O₂ are taken as no richer than at 1000 K and 1 bar, and all else is at 0 K.", "Only the nearest neighbours are listed, so longer bonds may be left out.", "The remaining notes are on the crystal's structure and ground state.", "Tb is calculated as trivalent, with its 4f electrons held in the core, so their moment and levels are left out. Its PAW file is pslibrary's, regenerated with an added f projector that was set by agreement with VASP.", "Tb's filled 4f level can really lie above the anions' bands, and narrow the gap greatly.", "The gap in r²SCAN is typically 20 to 30% too narrow, by our tests.", "With spin–orbit coupling a gap in r²SCAN is usually too narrow, so it needn't be nearer the real one than the gap without.", "The ground state's values with spin–orbit coupling are our DFT code's without it, plus the changes that VASP finds in r²SCAN, since our DFT code can't add it with our PAW files that hold 4f electrons in the core."], "caution": "Some of these results are doubtful; see the notes after them.", "values": {"host_band_gap_eV": 2.27, "stable_charges": [1, 0], "transition_levels": [{"charges": "+1/0", "above_valence_band_eV": 2.27, "below_conduction_band_eV": 0.01, "kind": "shallow donor"}], "formation_energy_with_fermi_level_at_valence_band_top_eV": {"+1": 0.94, "0": 3.2}, "formation_energy_with_fermi_level_in_mid_gap_eV": 2.07, "growth_for_these_energies": {"favours_the_defect": "most", "chemical_potentials_from_elements_at_0_K_eV": {"Br": -1.17, "O": -2.56}, "in_equilibrium_with": ["elemental Bi", "solid BiOBr from the Materials Project", "solid TbOBr (structure by analogy)"]}, "opposite_growth": {"chemical_potentials_from_elements_at_0_K_eV": {"Br": -1.67, "O": -1.1}, "in_equilibrium_with": ["O₂ gas at 1000 K and 1 bar", "solid Bi₂O₃ from the Materials Project", "solid Tb₃Bi₅O₁₂ (structure by analogy)"], "adds_to_formation_energy_eV": 1.96}}, "structure": {"cell": {"a": 3.886, "c": 9.265}, "sites": [["Tb", "1a", 0, 0, 0], ["Bi", "2h", 0.5, 0.5, 0.2683], ["O", "4i", 0, 0.5, 0.1497], ["Br", "1b", 0, 0, 0.5]], "relaxed_in": "r²SCAN", "starting_structure": "a measured one from the Crystallography Open Database"}, "ground_state": {"method": "r²SCAN", "program": "our DFT code", "energy_above_hull_meV_per_atom": 0, "magnetic_order_without_4f_moments": "none"}, "notes_on_the_results": {"notes": ["Aligned by the mean electrostatic potential, HSE06's valence-band top lies 0.41 eV below r²SCAN's, and its conduction-band bottom 0.13 eV above r²SCAN's, whose gap is 1.74 eV with the supercell's settings. These values leave out spin–orbit coupling, which narrows the ground state's gap by 0.18 eV. The 4f electrons of Tb are held in the core, so any band edge, level or trapping that they would bring is left out. Unless it is said below, a deep level stays put while those edges move, so its depth changes by that edge's shift.", "The level (+1/0) is shallow: no deeper state of its electron was found by a search that began in PBEsol, and a hydrogen-like model with a calculated band mass of 0.27 free-electron masses binds it by under 0.01 eV.", "At a charge of +1, it has 2 Bi at 2.64 Å, 5 O at 2.83 to 3.17 Å and 2 Tb at 2.87 Å, where O had 2 Bi at 2.23 Å, 2 Tb at 2.39 Å and 5 O at 2.75 to 2.77 Å, and lies 0.5 Å off the site.", "At a charge of −1 the extra electrons spread widely from each of the search's usual starting structures that settled in PBEsol, whose conduction band lies too low. So three distorted starting structures were relaxed again at a k-point where that band lies 1.08 eV higher. None gave a settled structure with those electrons localised in the gap. A DX centre isn't ruled out.", "The remaining notes are on the crystal's structure and ground state.", "The ground state's band edges weren't searched for again with spin–orbit coupling, so its gap with that may be too wide."], "on_the_method": {"known_error": "This sort of defect wasn't checked systematically, but donors' levels deeper than 0.1 eV were 0.4 eV from measured ones on average, and anion vacancies' 0.6 eV; formation energies were 0.5 eV off for Schottky and Frenkel pairs, nearly all in halides, and a like calculation of neutral oxygen vacancies was 0.8 eV off."}}, "run_times": {"this_property": ["Our DFT code, r²SCAN single point, 2 runs (8 atoms): 11 s (72 k-points) and 13 s (256 k-points) on 4 vCPUs (Intel Xeon).", "Our DFT code, HSE06 single point with band energies (8 atoms, 72 k-points, bands at 2 k-points): 33 s on 16 vCPUs (Intel Xeon).", "Our DFT code, r²SCAN single point with band energies (8 atoms, 128 k-points, bands at 4 k-points): 14 s on 4 vCPUs (Intel Xeon).", "Our DFT code, r²SCAN DFPT Γ-point phonons, permittivity and Born charges with their ground state (8 atoms, 100 k-points, 400-point k-mesh for the field's response in a reduced basis, 1,176-point k-mesh for the sum of the electric susceptibility): 80 s on 16 vCPUs (AMD EPYC).", "pydefect, finite-size charge corrections, 7 runs: 1 to 2 s each on 4 vCPUs (AMD EPYC), summing to 11 s.", "Its runs, timed or not, include those on the perfect crystal, and any on an element, but not those behind its hull of competing phases."]}}